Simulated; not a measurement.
{"formula": "BaCeBS4", "space_group": "P2_1/m", "property": "effective masses", "method": {"name": "r²SCAN without spin–orbit coupling or phonons, as the bare bands' conductivity masses, averaged over each edge's carriers at 300 K", "program": "The DFT code and BoltzTraP2 26.3.1"}, "notes": ["A carrier's mass is the harmonic mean over directions.", "The distance to the next band is the least at one k-point, among the states within 0.1 eV of the edge.", "The masses are averaged over magnetic domains.", "The moments are held in their order, which a real crystal may have lost at 300 K. Another order, even of nearly the same energy, can halve or double a heavy mass.", "Values are capped at 50 mₑ. A heavier mass is only rough, and the interpolation's noise can make it far too light.", "The remaining notes are on the crystal's structure and ground state.", "r²SCAN leaves the 4f electron of trivalent Ce at the Fermi level, which can make an insulator a metal. A partly filled 4f shell has several states in r²SCAN, and a calculation can end in one that is up to 0.1 eV per atom above the lowest.", "r²SCAN can choose the wrong magnetic order, or give one to a crystal that really has none."], "caution": "Some of these results are doubtful; see the notes after them.", "structure": {"cell": {"a": 6.126, "b": 6.461, "c": 8.583, "beta": 108.95}, "sites": [["Ba", "2e", 0.2047, 0.25, 0.4214], ["Ce", "2e", 0.2779, 0.25, 0.9534], ["B", "2e", 0.6984, 0.25, 0.802], ["S", "2e", 0.8634, 0.25, 0.0411], ["S", "2e", 0.8941, 0.25, 0.6622], ["S", "4f", 0.5017, 0.0088, 0.756]], "relaxed_in": "r²SCAN", "starting_structure": "a calculated one from the Alexandria database"}, "values": {"electron_mass_mₑ": "over 50", "electron_masses_by_direction_mₑ": {"along b": "over 50", "at 2° from [10−1]": "over 50", "at 18° from [101]": "over 50"}, "electron_density_of_states_mass_mₑ": 30, "effective_density_of_conduction_states_at_300_K_per_cm3": 4.1e+21, "distance_to_the_next_conduction_band_of_its_spin_eV": 0.01, "hole_mass_mₑ": "over 50", "hole_masses_by_direction_mₑ": {"along b": "over 50", "at 19° from a": "over 50", "at 19° from the normal to the ab plane": "over 50"}, "hole_density_of_states_mass_mₑ": 26, "effective_density_of_valence_states_at_300_K_per_cm3": 3.3e+21, "distance_to_the_next_valence_band_of_its_spin_eV": 0.02}, "ground_state": {"method": "r²SCAN", "program": "dft", "energy_above_hull_meV_per_atom": 3, "magnetic_order": "antiferromagnetic"}, "notes_on_the_results": {"notes": ["Electrons: 100 mₑ along b, 160 at 2° from [10−1] and 220 at 18° from [101], with a harmonic mean of 140. Their density-of-states mass, with all bands and valleys, is 29.7 mₑ. At the edge's own wavevector, the next band of its spin lies 0.05 eV higher. Among the states within 0.1 eV of the edge, that vertical distance falls to about 0.01 eV.", "Holes: 430 mₑ along b, 610 at 19° from a and 1700 at 19° from the normal to the ab plane, with a harmonic mean of 660. Their density-of-states mass, with all bands and valleys, is 26.0 mₑ. At the edge's own wavevector, the next band of its spin lies 0.03 eV lower. Among the states within 0.1 eV of the edge, that vertical distance falls to about 0.02 eV.", "HSE06 puts a band edge in another valley, so the masses may differ from these.", "The gap of these bands, 1.00 eV, is well under HSE06's, 2.99, so their edges may be other states than the real ones, or have other shapes.", "The conduction band may be cerium's 4f, which r²SCAN misplaces.", "The magnetic cell is twice as large as the crystal's primitive cell. That folds the bands, so the next band can be the same one, brought from another wavevector.", "The interpolation failed our checks on a uniform k-mesh of 96 points, so these masses are from one of 770, with any finer points near the band edges.", "The remaining notes are on the crystal's structure and ground state.", "In its magnetic order, a distortion strains the crystal by up to 0.4% and shifts atoms by up to 0.03 Å, which is averaged out in the structure that is given.", "Beside the open 4f shell of trivalent Ce, the gap in r²SCAN usually opens at the 4f levels, and one of this size was typically a third of HSE06's in our tests."], "on_the_method": {"known_error": "We have no test on magnets or on bands as narrow as its electrons' and holes', whose masses depend strongly on the functional, and whose real carriers often hop as small polarons."}}, "run_times": {"this_property": ["r²SCAN single point with band energies, 16 runs (28 atoms, 60 k-points, spin-polarised): from 23 s (bands at 1 k-point) to 5.5 min (bands at 320 k-points) on 16 vCPUs, summing to 46 min.", "BoltzTraP2, band interpolation and Boltzmann transport, 3 runs (28 atoms, 18 bands): from 3 s (50 irreducible k-points) to 12 s (930 irreducible k-points) on 4 vCPUs (AMD EPYC), summing to 19 s.", "Together these used 12 vCPU-hours."]}}